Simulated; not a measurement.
{"formula": "Mg6Cu2Al", "space_group": "Immm", "property": "relaxed structure and formation energy", "method": {"name": "r²SCAN", "program": "dft", "known_error": "On alloys and other crystals with few anions or none in our tests, it missed measured formation enthalpies by 0.05 eV per atom and volumes by 1.5% on average. Its competing phases and elements may have used any of our builds. Put on one zero, their energies agreed within 0.13 meV per atom in nine of ten, but about one magnetic run in fifty ended in another state."}, "notes": ["A learned potential took the relaxation's first steps, and DFT finished it. No distortion of lower symmetry was looked for, except any that an order of spins or orbitals brings, so the crystal may be unstable against one.", "The hull is built from a list of measured and predicted phases of these elements, in the same method. Most of those were relaxed by a learned potential and then loosely by DFT, which in a few left the potential's cell as it was.", "In our tests the cohesive energies of 22 transition metals missed by 0.4 eV per atom on average, and a compound carries its elements' errors in proportion.", "The states at the Fermi level are averaged over about 0.1 eV.", "A label such as Mg1 counts that element's sites, in the structure's order.", "The formation energy is relative to hcp Mg, fcc Cu and fcc Al.", "Our list of phases has no other structure of this formula, so none was compared."], "structure": {"cell": {"a": 8.14, "b": 8.713, "c": 9.658}, "sites": [["Mg", "8l", 0, 0.193, 0.1661], ["Mg", "8m", 0.3033, 0, 0.2498], ["Mg", "8n", 0.3122, 0.2887, 0], ["Cu", "4e", 0.1788, 0, 0], ["Cu", "4i", 0, 0, 0.3749], ["Al", "2b", 0, 0.5, 0.5], ["Al", "2d", 0.5, 0, 0.5]], "relaxed_in": "r²SCAN", "before_relaxation": {"source": "a calculated one from the Alexandria database", "space_group": "Immm", "cell": {"a": 8.196, "b": 8.751, "c": 9.735}, "sites": [["Mg", "8l", 0, 0.1944, 0.1659], ["Mg", "8m", 0.3032, 0, 0.2505], ["Mg", "8n", 0.312, 0.2893, 0], ["Cu", "4e", 0.179, 0, 0], ["Cu", "4i", 0, 0, 0.3736], ["Al", "2b", 0, 0.5, 0.5], ["Al", "2d", 0.5, 0, 0.5]]}}, "values": {"formation_energy_eV_per_atom": -0.046, "energy_above_hull_meV_per_atom": 82, "cohesive_energy_eV_per_atom": 2.45, "band_gap_eV": 0.0, "states_at_fermi_level_per_eV_per_atom": 0.31, "unenhanced_sommerfeld_coefficient_mJ_per_K2_per_mol_of_atoms": 0.73, "density_g_per_cm3": 2.91, "volume_Å3_per_atom": 19.03, "magnetic_order": "none", "dimensions_of_bonding": 3, "is_polar": false, "nearest_neighbours_Å": {"Cu–Cu": 2.42, "Cu–Al": 2.61, "Mg–Cu": 2.62, "Mg–Al": 2.9}, "neighbours": {"Mg1": "3 Cu (1 at 2.63 and 2 at 2.74 Å), 7 Mg at 3.09 to 3.22 Å and 1 Al at 3.12 Å", "Mg2": "2 Cu at 2.62 and 2.75 Å, 2 Al at 2.90 Å and 7 Mg at 3.09 to 3.22 Å", "Mg3": "3 Cu (2 at 2.68 and 1 at 2.74 Å), 2 Al at 2.94 and 3.14 Å and 5 Mg (1 at 3.06, 2 at 3.12 and 2 at 3.18 Å)", "Cu1": "1 Al at 2.61 Å, 8 Mg (2 at 2.62 and 6 at 2.74 Å) and 1 Cu at 2.91 Å", "Cu2": "1 Cu at 2.42 Å and 8 Mg (2 at 2.63, 4 at 2.68 and 2 at 2.75 Å)", "Al1": "2 Cu at 2.61 Å (180° apart) and 8 Mg (4 at 2.90 and 4 at 2.94 Å)", "Al2": "12 Mg (4 at 2.90, 4 at 3.12 and 4 at 3.14 Å) [icosahedron]"}, "lowest_mixture_of_other_formulas": [{"formula": "Mg3Cu2Al", "space_group": "Fd-3m", "share_of_atoms": 0.667, "formation_energy_eV_per_atom": -0.192, "structure_is_by_analogy": true}, {"formula": "Mg", "share_of_atoms": 0.333}], "energy_above_that_mixture_meV_per_atom": 82}, "notes_on_the_results": {"notes": ["No moments survive from a start with parallel spins."]}, "run_times": {"relaxation_and_ground_state": ["The learned potential PET-MAD, first guess at the structure, which DFT may not use (18 atoms): 18 s on 4 vCPUs (AMD EPYC).", "r²SCAN single point, 2 runs (18 atoms): 13 s (108 k-points, light settings) and 21 s (3×3×3 k-mesh, spin-polarised) on 4 vCPUs.", "r²SCAN single point, 2 runs (18 atoms): 10 s (288 k-points) and 10 s (108 k-points, spin-polarised, light settings) on 16 vCPUs (AMD EPYC).", "r²SCAN relaxation, 2 runs (18 atoms): 9 s (5×5×5 k-mesh, 4 steps) and 21 s (288 k-points, 5 steps) on 16 vCPUs (AMD EPYC).", "r²SCAN single point with band energies (18 atoms, 5×5×5 k-mesh, bands at 153 k-points): 13 s on 16 vCPUs (AMD EPYC).", "Together these used 20 vCPU-minutes."]}}